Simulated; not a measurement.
{"material": "amorphous Si₀.₉P₀.₁O₁.₇₆N₀.₂ on GaN", "family": "amorphous insulators on GaN and silicon carbide", "design": {"channel": "GaN", "host": "Si", "guest": "P", "share": 0.1, "nitrogen": 0.1}, "what": "one periodic stack of amorphous Si₀.₉P₀.₁O₁.₇₆N₀.₂ and GaN(0001), with two interfaces", "formula": "Ga120H18N128O81P4Si37", "method": "Quenched from the melt with the learned potential PET-MAD, and partly relaxed in r²SCAN with the channel's inner planes held. The barriers use this stack's line-up, HSE06 edges for the channel, and dielectric-dependent PBE0 edges for the vibrating glass. The channel is two mirrored halves, whose backs are capped with hydrogen and face each other across a gap.", "check_against_measurements": {"summary": "Barriers for holes were compared with 18 photoemission values from three groups, mostly of simple oxides on GaN. A change of insulator within one group's values was 0.63 eV off, against 1.03 eV for predicting no change, but among the metal oxides alone it was hardly better than predicting no change. Barriers for electrons failed the same check (1.6 eV off, no better than no change), and oxynitrides, the interface's own dipole and the other properties are unchecked.", "properties": {"barrier for holes": {"bar": "missed, with an error in a change of 0.63 eV, where 0.5 was allowed and predicting no change gives 1.03", "least_change_taken_as_resolved": "0.65 eV"}}, "failed": {"barrier for electrons": "an error in a change of 1.63 eV, against a bar of 0.50 and 1.60 for predicting no change"}}, "known_limit": "Against 12 measured cases on GaN and SiC, ten of this method's conduction edges were within about 0.8 eV, as often high as low. MgO's was about 3 eV too low, and that of an oxide of Al and Ti 1.5 eV too high. So a change in the barrier for electrons between insulators was no better than predicting none.", "caveats": ["By our own rule, a cell is partly crystallised if its cations' strongest Bragg peak is over half a perfect crystal's. Glassy ones have 0.15 to 0.4 of it, and some lie between.", "The hybrid's gaps of these glasses can miss those of real films by about 2 eV either way. Silica's is 9.9 eV against a measured 8.9 (Afanas'ev and Stesmans, 2000), and MgO's barriers on GaN are 2.3 eV for holes and 0.1 for electrons, against a measured 1.2 and 2.8 (Supardan and colleagues, 2019)."], "against_photoemission": "This very pair wasn't compared. In the check's SiO₂ on GaN, the barrier for holes is within 0.1 eV of the median of 2 series of measurements (whose values span 1.2 eV). Nitrogen moves the valence edge, and this design may miss by another amount.", "quench_ps": 13.8, "partly_crystallised": false, "strongest_bragg_peak_of_the_cations": 0.258, "barriers_ev": {"electrons": 4.679, "holes": 0.659}, "r2scan_gap_at_one_k_point_ev": 0.106, "largest_force_left_ev_angstrom": 0.122, "structure_from_learned_potential": {"lattice_angstrom": [[9.567, 5.524, 0.0], [-9.567, 5.524, 0.0], [0.0, 0.0, 47.436]], "sites_fractional": [["Ga", 0.0036, 0.4996, 0.5933], ["Ga", 0.1623, 0.8251, 0.5926], ["Ga", 0.9958, 0.9857, 0.5927], ["Ga", 0.1712, 0.333, 0.5866], ["Ga", 0.3296, 0.6636, 0.5892], ["Ga", 0.3392, 0.163, 0.5949], ["Ga", 0.4881, 0.4919, 0.5946], ["Ga", 0.6753, 0.8379, 0.5936], ["Ga", 0.5016, 0.9983, 0.5901], ["Ga", 0.6662, 0.3289, 0.5873], ["Ga", 0.8288, 0.6577, 0.5897], ["Ga", 0.835, 0.1638, 0.5918], ["N", 0.1631, 0.6631, 0.5771], ["N", 0.3293, 0.9944, 0.5789], ["N", 0.1681, 0.1608, 0.581], ["N", 0.3338, 0.4985, 0.5757], ["N", 0.5034, 0.8308, 0.579], ["N", 0.4987, 0.3327, 0.578], ["N", 0.6602, 0.6605, 0.5807], ["N", 0.8396, 0.0004, 0.5772], ["N", 0.6702, 0.1644, 0.5763], ["N", 0.8345, 0.4955, 0.5771], ["N", 0.996, 0.8234, 0.5767], ["N", 0.0031, 0.3329, 0.5787], ["Ga", 0.1654, 0.6663, 0.5366], ["Ga", 0.3321, 0.9992, 0.5374], ["Ga", 0.1668, 0.1641, 0.5374], ["Ga", 0.3346, 0.5006, 0.5355], ["Ga", 0.5014, 0.8333, 0.5372], ["Ga", 0.4988, 0.3337, 0.537], ["Ga", 0.665, 0.6658, 0.5379], ["Ga", 0.8343, 0.9999, 0.5369], ["Ga", 0.6675, 0.1661, 0.5359], ["Ga", 0.8344, 0.5001, 0.5362], ["Ga", 0.9999, 0.8321, 0.5365], ["Ga", 0.9992, 0.3337, 0.5368], ["N", 0.0, 0.5, 0.5232], ["N", 0.1667, 0.8333, 0.5232], ["N", 0.0, 0.0, 0.5232], ["N", 0.1667, 0.3333, 0.5232], ["N", 0.3333, 0.6667, 0.5232], ["N", 0.3333, 0.1667, 0.5232], ["N", 0.5, 0.5, 0.5232], ["N", 0.6667, 0.8333, 0.5232], ["N", 0.5, 0.0, 0.5232], ["N", 0.6667, 0.3333, 0.5232], ["N", 0.8333, 0.6667, 0.5232], ["N", 0.8333, 0.1667, 0.5232], ["Ga", 0.0, 0.5, 0.482], ["Ga", 0.1667, 0.8333, 0.482], ["Ga", 0.0, 0.0, 0.482], ["Ga", 0.1667, 0.3333, 0.482], ["Ga", 0.3333, 0.6667, 0.482], ["Ga", 0.3333, 0.1667, 0.482], ["Ga", 0.5, 0.5, 0.482], ["Ga", 0.6667, 0.8333, 0.482], ["Ga", 0.5, 0.0, 0.482], ["Ga", 0.6667, 0.3333, 0.482], ["Ga", 0.8333, 0.6667, 0.482], ["Ga", 0.8333, 0.1667, 0.482], ["N", 0.1667, 0.6667, 0.4685], ["N", 0.3333, 1.0, 0.4685], ["N", 0.1667, 0.1667, 0.4685], ["N", 0.3333, 0.5, 0.4685], ["N", 0.5, 0.8333, 0.4685], ["N", 0.5, 0.3333, 0.4685], ["N", 0.6667, 0.6667, 0.4685], ["N", 0.8333, 1.0, 0.4685], ["N", 0.6667, 0.1667, 0.4685], ["N", 0.8333, 0.5, 0.4685], ["N", 0.0, 0.8333, 0.4685], ["N", 1.0, 0.3333, 0.4685], ["Ga", 0.1667, 0.6667, 0.4272], ["Ga", 0.3333, 1.0, 0.4272], ["Ga", 0.1667, 0.1667, 0.4272], ["Ga", 0.3333, 0.5, 0.4272], ["Ga", 0.5, 0.8333, 0.4272], ["Ga", 0.5, 0.3333, 0.4272], ["Ga", 0.6667, 0.6667, 0.4272], ["Ga", 0.8333, 1.0, 0.4272], ["Ga", 0.6667, 0.1667, 0.4272], ["Ga", 0.8333, 0.5, 0.4272], ["Ga", 0.0, 0.8333, 0.4272], ["Ga", 1.0, 0.3333, 0.4272], ["N", 0.0, 0.5, 0.4137], ["N", 0.1667, 0.8333, 0.4137], ["N", 0.0, 0.0, 0.4137], ["N", 0.1667, 0.3333, 0.4137], ["N", 0.3333, 0.6667, 0.4137], ["N", 0.3333, 0.1667, 0.4137], ["N", 0.5, 0.5, 0.4137], ["N", 0.6667, 0.8333, 0.4137], ["N", 0.5, 0.0, 0.4137], ["N", 0.6667, 0.3333, 0.4137], ["N", 0.8333, 0.6667, 0.4137], ["N", 0.8333, 0.1667, 0.4137], ["Ga", 0.0, 0.5, 0.3725], ["Ga", 0.1667, 0.8333, 0.3725], ["Ga", 0.0, 0.0, 0.3725], ["Ga", 0.1667, 0.3333, 0.3725], ["Ga", 0.3333, 0.6667, 0.3725], ["Ga", 0.3333, 0.1667, 0.3725], ["Ga", 0.5, 0.5, 0.3725], ["Ga", 0.6667, 0.8333, 0.3725], ["Ga", 0.5, 0.0, 0.3725], ["Ga", 0.6667, 0.3333, 0.3725], ["Ga", 0.8333, 0.6667, 0.3725], ["Ga", 0.8333, 0.1667, 0.3725], ["N", 0.1667, 0.6667, 0.359], ["N", 0.3333, 1.0, 0.359], ["N", 0.1667, 0.1667, 0.359], ["N", 0.3333, 0.5, 0.359], ["N", 0.5, 0.8333, 0.359], ["N", 0.5, 0.3333, 0.359], ["N", 0.6667, 0.6667, 0.359], ["N", 0.8333, 1.0, 0.359], ["N", 0.6667, 0.1667, 0.359], ["N", 0.8333, 0.5, 0.359], ["N", 0.0, 0.8333, 0.359], ["N", 1.0, 0.3333, 0.359], ["H", 0.3333, 1.0, 0.3375], ["H", 0.1667, 0.1667, 0.3375], ["H", 0.3333, 0.5, 0.3375], ["H", 0.5, 0.8333, 0.3375], ["H", 0.6667, 0.6667, 0.3375], ["H", 0.6667, 0.1667, 0.3375], ["H", 0.8333, 0.5, 0.3375], ["H", 0.0, 0.8333, 0.3375], ["H", 1.0, 0.3333, 0.3375], ["Ga", 0.0031, 0.5058, 0.0009], ["Ga", 0.1762, 0.8345, 0.9986], ["Ga", 0.9991, 0.9925, 0.9973], ["Ga", 0.1697, 0.3356, 0.0066], ["Ga", 0.3321, 0.667, 0.002], ["Ga", 0.3391, 0.1696, 0.0016], ["Ga", 0.4999, 0.5008, 0.9995], ["Ga", 0.6624, 0.8285, 0.9978], ["Ga", 0.5055, 0.0031, 0.0044], ["Ga", 0.6726, 0.3348, 0.0003], ["Ga", 0.8307, 0.6651, 0.0008], ["Ga", 0.8323, 0.1614, 0.0006], ["N", 0.1681, 0.6686, 0.0145], ["N", 0.3368, 0.0031, 0.0148], ["N", 0.1662, 0.164, 0.0118], ["N", 0.3343, 0.4996, 0.0157], ["N", 0.5018, 0.8352, 0.0141], ["N", 0.5047, 0.3364, 0.0129], ["N", 0.6666, 0.6664, 0.0136], ["N", 0.8341, 0.9938, 0.012], ["N", 0.6707, 0.1688, 0.0153], ["N", 0.8348, 0.502, 0.0147], ["N", 0.0046, 0.8301, 0.012], ["N", 0.9999, 0.3335, 0.0124], ["Ga", 0.1669, 0.6675, 0.0551], ["Ga", 0.3331, 0.9995, 0.0556], ["Ga", 0.166, 0.1643, 0.0551], ["Ga", 0.3351, 0.5013, 0.0562], ["Ga", 0.5011, 0.8334, 0.0552], ["Ga", 0.5016, 0.3347, 0.0545], ["Ga", 0.6668, 0.667, 0.0545], ["Ga", 0.833, 0.9978, 0.0538], ["Ga", 0.6674, 0.1677, 0.0558], ["Ga", 0.8332, 0.5005, 0.0552], ["Ga", 0.0008, 0.8324, 0.0539], ["Ga", 0.9984, 0.3336, 0.0552], ["N", 0.0, 0.5, 0.0682], ["N", 0.1667, 0.8333, 0.0682], ["N", 0.0, 0.0, 0.0682], ["N", 0.1667, 0.3333, 0.0682], ["N", 0.3333, 0.6667, 0.0682], ["N", 0.3333, 0.1667, 0.0682], ["N", 0.5, 0.5, 0.0682], ["N", 0.6667, 0.8333, 0.0682], ["N", 0.5, 0.0, 0.0682], ["N", 0.6667, 0.3333, 0.0682], ["N", 0.8333, 0.6667, 0.0682], ["N", 0.8333, 0.1667, 0.0682], ["Ga", 0.0, 0.5, 0.1095], ["Ga", 0.1667, 0.8333, 0.1095], ["Ga", 0.0, 0.0, 0.1095], ["Ga", 0.1667, 0.3333, 0.1095], ["Ga", 0.3333, 0.6667, 0.1095], ["Ga", 0.3333, 0.1667, 0.1095], ["Ga", 0.5, 0.5, 0.1095], ["Ga", 0.6667, 0.8333, 0.1095], ["Ga", 0.5, 0.0, 0.1095], ["Ga", 0.6667, 0.3333, 0.1095], ["Ga", 0.8333, 0.6667, 0.1095], ["Ga", 0.8333, 0.1667, 0.1095], ["N", 0.1667, 0.6667, 0.123], ["N", 0.3333, 1.0, 0.123], ["N", 0.1667, 0.1667, 0.123], ["N", 0.3333, 0.5, 0.123], ["N", 0.5, 0.8333, 0.123], ["N", 0.5, 0.3333, 0.123], ["N", 0.6667, 0.6667, 0.123], ["N", 0.8333, 1.0, 0.123], ["N", 0.6667, 0.1667, 0.123], ["N", 0.8333, 0.5, 0.123], ["N", 0.0, 0.8333, 0.123], ["N", 1.0, 0.3333, 0.123], ["Ga", 0.1667, 0.6667, 0.1643], ["Ga", 0.3333, 1.0, 0.1643], ["Ga", 0.1667, 0.1667, 0.1643], ["Ga", 0.3333, 0.5, 0.1643], ["Ga", 0.5, 0.8333, 0.1643], ["Ga", 0.5, 0.3333, 0.1643], ["Ga", 0.6667, 0.6667, 0.1643], ["Ga", 0.8333, 1.0, 0.1643], ["Ga", 0.6667, 0.1667, 0.1643], ["Ga", 0.8333, 0.5, 0.1643], ["Ga", 0.0, 0.8333, 0.1643], ["Ga", 1.0, 0.3333, 0.1643], ["N", 0.0, 0.5, 0.1777], ["N", 0.1667, 0.8333, 0.1777], ["N", 0.0, 0.0, 0.1777], ["N", 0.1667, 0.3333, 0.1777], ["N", 0.3333, 0.6667, 0.1777], ["N", 0.3333, 0.1667, 0.1777], ["N", 0.5, 0.5, 0.1777], ["N", 0.6667, 0.8333, 0.1777], ["N", 0.5, 0.0, 0.1777], ["N", 0.6667, 0.3333, 0.1777], ["N", 0.8333, 0.6667, 0.1777], ["N", 0.8333, 0.1667, 0.1777], ["Ga", 0.0, 0.5, 0.219], ["Ga", 0.1667, 0.8333, 0.219], ["Ga", 0.0, 0.0, 0.219], ["Ga", 0.1667, 0.3333, 0.219], ["Ga", 0.3333, 0.6667, 0.219], ["Ga", 0.3333, 0.1667, 0.219], ["Ga", 0.5, 0.5, 0.219], ["Ga", 0.6667, 0.8333, 0.219], ["Ga", 0.5, 0.0, 0.219], ["Ga", 0.6667, 0.3333, 0.219], ["Ga", 0.8333, 0.6667, 0.219], ["Ga", 0.8333, 0.1667, 0.219], ["N", 0.1667, 0.6667, 0.2325], ["N", 0.3333, 1.0, 0.2325], ["N", 0.1667, 0.1667, 0.2325], ["N", 0.3333, 0.5, 0.2325], ["N", 0.5, 0.8333, 0.2325], ["N", 0.5, 0.3333, 0.2325], ["N", 0.6667, 0.6667, 0.2325], ["N", 0.8333, 1.0, 0.2325], ["N", 0.6667, 0.1667, 0.2325], ["N", 0.8333, 0.5, 0.2325], ["N", 0.0, 0.8333, 0.2325], ["N", 1.0, 0.3333, 0.2325], ["H", 0.3333, 1.0, 0.254], ["H", 0.1667, 0.1667, 0.254], ["H", 0.3333, 0.5, 0.254], ["H", 0.5, 0.8333, 0.254], ["H", 0.6667, 0.6667, 0.254], ["H", 0.6667, 0.1667, 0.254], ["H", 0.8333, 0.5, 0.254], ["H", 0.0, 0.8333, 0.254], ["H", 1.0, 0.3333, 0.254], ["O", 0.2114, 0.7505, 0.7471], ["O", 0.1033, 0.541, 0.7122], ["P", 0.377, 0.0332, 0.9517], ["Si", 0.3114, 0.5364, 0.8044], ["Si", 0.8201, 0.4663, 0.6426], ["O", 0.9468, 0.0692, 0.6673], ["Si", 0.8758, 0.7174, 0.7052], ["O", 0.6361, 0.5583, 0.8113], ["N", 0.4541, 0.1696, 0.7704], ["O", 0.0802, 0.8347, 0.9196], ["O", 0.2525, 0.7285, 0.9099], ["N", 0.404, 0.4563, 0.6319], ["P", 0.0676, 0.13, 0.7442], ["Si", 0.9898, 0.7894, 0.6423], ["O", 0.8556, 0.8346, 0.7208], ["O", 0.7733, 0.1586, 0.8341], ["O", 0.3632, 0.1556, 0.9623], ["O", 0.9738, 0.6719, 0.8039], ["Si", 0.5395, 0.8421, 0.6795], ["O", 0.2311, 0.4445, 0.8316], ["Si", 0.6402, 0.2126, 0.8864], ["O", 0.6857, 0.9819, 0.6725], ["O", 0.7759, 0.7528, 0.7747], ["O", 0.6516, 0.7297, 0.8539], ["Si", 0.7657, 0.6343, 0.9245], ["O", 0.0029, 0.9606, 0.9599], ["Si", 0.8044, 0.0215, 0.6485], ["O", 0.1215, 0.7814, 0.6303], ["O", 0.3292, 0.8934, 0.7928], ["O", 0.7927, 0.6135, 0.9607], ["Si", 0.4867, 0.0443, 0.6996], ["O", 0.096, 0.2692, 0.7523], ["Si", 0.5143, 0.3988, 0.8931], ["Si", 0.8476, 0.4969, 0.9502], ["N", 0.2591, 0.8777, 0.9616], ["O", 0.9544, 0.4667, 0.6309], ["O", 0.8416, 0.6272, 0.6313], ["O", 0.4606, 0.6554, 0.8166], ["Si", 0.8421, 0.8808, 0.7525], ["O", 0.5937, 0.9145, 0.8308], ["O", 0.8464, 0.4032, 0.8114], ["Si", 0.4045, 0.062, 0.7962], ["O", 0.4381, 0.6463, 0.9173], ["O", 0.3203, 0.4312, 0.7827], ["O", 0.0844, 0.0729, 0.9107], ["O", 0.2284, 0.2367, 0.6668], ["Si", 0.4503, 0.2168, 0.7382], ["Si", 0.3167, 0.7724, 0.7725], ["O", 0.5455, 0.1021, 0.8155], ["N", 0.5582, 0.0624, 0.8691], ["O", 0.5856, 0.0367, 0.7247], ["O", 0.9615, 0.776, 0.6758], ["O", 0.3581, 0.0054, 0.9196], ["O", 0.5264, 0.0385, 0.6273], ["O", 0.7165, 0.5904, 0.7027], ["O", 0.504, 0.721, 0.657], ["O", 0.5065, 0.3823, 0.6761], ["Si", 0.3321, 0.6545, 0.895], ["O", 0.329, 0.6471, 0.9647], ["O", 0.5556, 0.7917, 0.7109], ["O", 0.5441, 0.5406, 0.7562], ["O", 0.4235, 0.8937, 0.6836], ["Si", 0.9907, 0.7543, 0.8331], ["O", 0.4614, 0.5037, 0.9625], ["O", 0.7427, 0.8817, 0.6293], ["O", 0.7534, 0.3381, 0.866], ["O", 0.8418, 0.6604, 0.85], ["Si", 0.7004, 0.1866, 0.9482], ["Si", 0.2228, 0.8369, 0.9251], ["O", 0.6011, 0.3311, 0.7226], ["O", 0.0938, 0.1022, 0.7133], ["O", 0.382, 0.0858, 0.715], ["Si", 0.534, 0.171, 0.6421], ["O", 0.7556, 0.5051, 0.7715], ["O", 0.3529, 0.2926, 0.7376], ["O", 0.6752, 0.3293, 0.6285], ["O", 0.8412, 0.7999, 0.9185], ["N", 0.3976, 0.1939, 0.6334], ["N", 0.7207, 0.338, 0.9615], ["O", 0.3078, 0.4993, 0.7288], ["O", 0.0721, 0.308, 0.6963], ["O", 0.9983, 0.5433, 0.9632], ["O", 0.2803, 0.6166, 0.6254], ["O", 0.2131, 0.5004, 0.8859], ["O", 0.5526, 0.2798, 0.9004], ["Si", 0.8434, 0.3269, 0.8402], ["O", 0.5291, 0.0606, 0.9608], ["Si", 0.1399, 0.3951, 0.8597], ["O", 0.7959, 0.1345, 0.9631], ["O", 0.421, 0.7368, 0.8677], ["Si", 0.4621, 0.644, 0.9509], ["Si", 0.3658, 0.5775, 0.6471], ["O", 0.839, 0.1572, 0.6298], ["Si", 0.0668, 0.6186, 0.7363], ["N", 0.1485, 0.8199, 0.85], ["P", 0.1798, 0.9709, 0.841], ["Si", 0.676, 0.6023, 0.8437], ["Si", 0.1914, 0.4662, 0.7043], ["Si", 0.5883, 0.8998, 0.7369], ["O", 0.7789, 0.4393, 0.6754], ["O", 0.7104, 0.1855, 0.9148], ["O", 0.0277, 0.9249, 0.8283], ["O", 0.7387, 0.9462, 0.7507], ["Si", 0.3832, 0.3177, 0.6523], ["O", 0.5659, 0.1655, 0.6752], ["O", 0.9669, 0.6737, 0.7247], ["O", 0.5668, 0.4656, 0.8621], ["O", 0.2782, 0.5211, 0.6757], ["O", 0.99, 0.5154, 0.7631], ["O", 0.6074, 0.536, 0.9141], ["Si", 0.6717, 0.5866, 0.7778], ["P", 0.611, 0.0581, 0.8391], ["Si", 0.3764, 0.4383, 0.7507], ["O", 0.2195, 0.0765, 0.8664], ["O", 0.6098, 0.7792, 0.9612], ["Si", 0.646, 0.4267, 0.6946], ["O", 0.2938, 0.0682, 0.8197], ["N", 0.0015, 0.0033, 0.7637], ["Si", 0.5289, 0.757, 0.8429], ["O", 0.2493, 0.6265, 0.7902], ["O", 0.996, 0.3882, 0.8529], ["O", 0.9964, 0.9253, 0.6289], ["O", 0.3429, 0.3125, 0.8969], ["O", 0.8471, 0.5457, 0.9177], ["Si", 0.8923, 0.5225, 0.7874], ["Si", 0.0025, 0.9241, 0.9272], ["Si", 0.0839, 0.1795, 0.6836], ["O", 0.4717, 0.8181, 0.7611], ["O", 0.1111, 0.2434, 0.8701], ["Si", 0.1924, 0.1787, 0.8866]]}, "structure_after_r2scan": {"lattice_angstrom": [[9.567, 5.524, 0.0], [-9.567, 5.524, 0.0], [0.0, 0.0, 47.436]], "sites_fractional": [["Ga", 0.0022, 0.5004, 0.5938], ["Ga", 0.1601, 0.8264, 0.5928], ["Ga", 0.9953, 0.9887, 0.5924], ["Ga", 0.1725, 0.3373, 0.5881], ["Ga", 0.3274, 0.6644, 0.5892], ["Ga", 0.3369, 0.1642, 0.5948], ["Ga", 0.4857, 0.4924, 0.5946], ["Ga", 0.674, 0.8387, 0.5939], ["Ga", 0.5008, 0.0008, 0.5902], ["Ga", 0.6653, 0.3305, 0.5876], ["Ga", 0.8282, 0.6596, 0.5899], ["Ga", 0.8347, 0.1646, 0.5917], ["N", 0.1609, 0.6647, 0.5772], ["N", 0.3279, 0.9956, 0.5789], ["N", 0.1673, 0.1637, 0.5808], ["N", 0.3339, 0.501, 0.5754], ["N", 0.5019, 0.8323, 0.5793], ["N", 0.4977, 0.3339, 0.5781], ["N", 0.6593, 0.6617, 0.5807], ["N", 0.8379, 0.0006, 0.5771], ["N", 0.6701, 0.1665, 0.5764], ["N", 0.8334, 0.4971, 0.5772], ["N", 0.9949, 0.8251, 0.5767], ["N", 0.003, 0.3347, 0.579], ["Ga", 0.1649, 0.6666, 0.5368], ["Ga", 0.3317, 0.9992, 0.5376], ["Ga", 0.1668, 0.165, 0.5377], ["Ga", 0.3344, 0.5006, 0.5355], ["Ga", 0.5012, 0.8335, 0.5375], ["Ga", 0.4987, 0.3339, 0.5372], ["Ga", 0.6647, 0.6658, 0.5382], ["Ga", 0.8341, 1.0, 0.5369], ["Ga", 0.6676, 0.1665, 0.5361], ["Ga", 0.8342, 0.5003, 0.5365], ["Ga", 0.9998, 0.8322, 0.5365], ["Ga", 0.9997, 0.334, 0.5372], ["N", 0.0, 0.5, 0.5232], ["N", 0.1667, 0.8333, 0.5232], ["N", 0.0, 0.0, 0.5232], ["N", 0.1667, 0.3333, 0.5232], ["N", 0.3333, 0.6667, 0.5232], ["N", 0.3333, 0.1667, 0.5232], ["N", 0.5, 0.5, 0.5232], ["N", 0.6667, 0.8333, 0.5232], ["N", 0.5, 0.0, 0.5232], ["N", 0.6667, 0.3333, 0.5232], ["N", 0.8333, 0.6667, 0.5232], ["N", 0.8333, 0.1667, 0.5232], ["Ga", 0.0, 0.5, 0.482], ["Ga", 0.1667, 0.8333, 0.482], ["Ga", 0.0, 0.0, 0.482], ["Ga", 0.1667, 0.3333, 0.482], ["Ga", 0.3333, 0.6667, 0.482], ["Ga", 0.3333, 0.1667, 0.482], ["Ga", 0.5, 0.5, 0.482], ["Ga", 0.6667, 0.8333, 0.482], ["Ga", 0.5, 0.0, 0.482], ["Ga", 0.6667, 0.3333, 0.482], ["Ga", 0.8333, 0.6667, 0.482], ["Ga", 0.8333, 0.1667, 0.482], ["N", 0.1667, 0.6667, 0.4685], ["N", 0.3333, 1.0, 0.4685], ["N", 0.1667, 0.1667, 0.4685], ["N", 0.3333, 0.5, 0.4685], ["N", 0.5, 0.8333, 0.4685], ["N", 0.5, 0.3333, 0.4685], ["N", 0.6667, 0.6667, 0.4685], ["N", 0.8333, 1.0, 0.4685], ["N", 0.6667, 0.1667, 0.4685], ["N", 0.8333, 0.5, 0.4685], ["N", 0.0, 0.8333, 0.4685], ["N", 1.0, 0.3333, 0.4685], ["Ga", 0.1667, 0.6667, 0.4272], ["Ga", 0.3333, 1.0, 0.4272], ["Ga", 0.1667, 0.1667, 0.4272], ["Ga", 0.3333, 0.5, 0.4272], ["Ga", 0.5, 0.8333, 0.4272], ["Ga", 0.5, 0.3333, 0.4272], ["Ga", 0.6667, 0.6667, 0.4272], ["Ga", 0.8333, 1.0, 0.4272], ["Ga", 0.6667, 0.1667, 0.4272], ["Ga", 0.8333, 0.5, 0.4272], ["Ga", 0.0, 0.8333, 0.4272], ["Ga", 1.0, 0.3333, 0.4272], ["N", 0.0, 0.5, 0.4137], ["N", 0.1667, 0.8333, 0.4137], ["N", 0.0, 0.0, 0.4137], ["N", 0.1667, 0.3333, 0.4137], ["N", 0.3333, 0.6667, 0.4137], ["N", 0.3333, 0.1667, 0.4137], ["N", 0.5, 0.5, 0.4137], ["N", 0.6667, 0.8333, 0.4137], ["N", 0.5, 0.0, 0.4137], ["N", 0.6667, 0.3333, 0.4137], ["N", 0.8333, 0.6667, 0.4137], ["N", 0.8333, 0.1667, 0.4137], ["Ga", 0.0, 0.5, 0.3725], ["Ga", 0.1667, 0.8333, 0.3725], ["Ga", 0.0, 0.0, 0.3725], ["Ga", 0.1667, 0.3333, 0.3725], ["Ga", 0.3333, 0.6667, 0.3725], ["Ga", 0.3333, 0.1667, 0.3725], ["Ga", 0.5, 0.5, 0.3725], ["Ga", 0.6667, 0.8333, 0.3725], ["Ga", 0.5, 0.0, 0.3725], ["Ga", 0.6667, 0.3333, 0.3725], ["Ga", 0.8333, 0.6667, 0.3725], ["Ga", 0.8333, 0.1667, 0.3725], ["N", 0.1667, 0.6667, 0.359], ["N", 0.3333, 1.0, 0.359], ["N", 0.1667, 0.1667, 0.359], ["N", 0.3333, 0.5, 0.359], ["N", 0.5, 0.8333, 0.359], ["N", 0.5, 0.3333, 0.359], ["N", 0.6667, 0.6667, 0.359], ["N", 0.8333, 1.0, 0.359], ["N", 0.6667, 0.1667, 0.359], ["N", 0.8333, 0.5, 0.359], ["N", 0.0, 0.8333, 0.359], ["N", 1.0, 0.3333, 0.359], ["H", 0.3333, 1.0, 0.3375], ["H", 0.1667, 0.1667, 0.3375], ["H", 0.3333, 0.5, 0.3375], ["H", 0.5, 0.8333, 0.3375], ["H", 0.6667, 0.6667, 0.3375], ["H", 0.6667, 0.1667, 0.3375], ["H", 0.8333, 0.5, 0.3375], ["H", 0.0, 0.8333, 0.3375], ["H", 1.0, 0.3333, 0.3375], ["Ga", 0.0028, 0.5082, 0.0002], ["Ga", 0.1755, 0.8361, 0.998], ["Ga", 0.9989, 0.9941, 0.9972], ["Ga", 0.1699, 0.3376, 0.0057], ["Ga", 0.3319, 0.6684, 0.0016], ["Ga", 0.3387, 0.1716, 0.0013], ["Ga", 0.4993, 0.5025, 0.9988], ["Ga", 0.6616, 0.8298, 0.9974], ["Ga", 0.5051, 0.0049, 0.0037], ["Ga", 0.6734, 0.3371, 0.9997], ["Ga", 0.8301, 0.667, 0.0005], ["Ga", 0.8314, 0.1626, 0.9999], ["N", 0.1679, 0.6705, 0.0142], ["N", 0.3368, 0.0047, 0.0146], ["N", 0.1661, 0.1658, 0.0118], ["N", 0.3342, 0.5013, 0.0155], ["N", 0.5015, 0.8372, 0.014], ["N", 0.5049, 0.3383, 0.0127], ["N", 0.666, 0.6678, 0.0135], ["N", 0.8337, 0.9956, 0.0118], ["N", 0.6704, 0.1704, 0.0149], ["N", 0.8348, 0.504, 0.0145], ["N", 0.0041, 0.8316, 0.0119], ["N", 0.9995, 0.3351, 0.012], ["Ga", 0.1668, 0.6678, 0.0548], ["Ga", 0.3331, 0.9997, 0.0553], ["Ga", 0.166, 0.1647, 0.0548], ["Ga", 0.335, 0.5014, 0.0559], ["Ga", 0.5011, 0.8338, 0.055], ["Ga", 0.5017, 0.3351, 0.0543], ["Ga", 0.6667, 0.6671, 0.0544], ["Ga", 0.8328, 0.9981, 0.0536], ["Ga", 0.6673, 0.1678, 0.0555], ["Ga", 0.8331, 0.5008, 0.055], ["Ga", 0.0008, 0.8324, 0.0538], ["Ga", 0.9984, 0.3338, 0.0549], ["N", 0.0, 0.5, 0.0682], ["N", 0.1667, 0.8333, 0.0682], ["N", 0.0, 0.0, 0.0682], ["N", 0.1667, 0.3333, 0.0682], ["N", 0.3333, 0.6667, 0.0682], ["N", 0.3333, 0.1667, 0.0682], ["N", 0.5, 0.5, 0.0682], ["N", 0.6667, 0.8333, 0.0682], ["N", 0.5, 0.0, 0.0682], ["N", 0.6667, 0.3333, 0.0682], ["N", 0.8333, 0.6667, 0.0682], ["N", 0.8333, 0.1667, 0.0682], ["Ga", 0.0, 0.5, 0.1095], ["Ga", 0.1667, 0.8333, 0.1095], ["Ga", 0.0, 0.0, 0.1095], ["Ga", 0.1667, 0.3333, 0.1095], ["Ga", 0.3333, 0.6667, 0.1095], ["Ga", 0.3333, 0.1667, 0.1095], ["Ga", 0.5, 0.5, 0.1095], ["Ga", 0.6667, 0.8333, 0.1095], ["Ga", 0.5, 0.0, 0.1095], ["Ga", 0.6667, 0.3333, 0.1095], ["Ga", 0.8333, 0.6667, 0.1095], ["Ga", 0.8333, 0.1667, 0.1095], ["N", 0.1667, 0.6667, 0.123], ["N", 0.3333, 1.0, 0.123], ["N", 0.1667, 0.1667, 0.123], ["N", 0.3333, 0.5, 0.123], ["N", 0.5, 0.8333, 0.123], ["N", 0.5, 0.3333, 0.123], ["N", 0.6667, 0.6667, 0.123], ["N", 0.8333, 1.0, 0.123], ["N", 0.6667, 0.1667, 0.123], ["N", 0.8333, 0.5, 0.123], ["N", 0.0, 0.8333, 0.123], ["N", 1.0, 0.3333, 0.123], ["Ga", 0.1667, 0.6667, 0.1643], ["Ga", 0.3333, 1.0, 0.1643], ["Ga", 0.1667, 0.1667, 0.1643], ["Ga", 0.3333, 0.5, 0.1643], ["Ga", 0.5, 0.8333, 0.1643], ["Ga", 0.5, 0.3333, 0.1643], ["Ga", 0.6667, 0.6667, 0.1643], ["Ga", 0.8333, 1.0, 0.1643], ["Ga", 0.6667, 0.1667, 0.1643], ["Ga", 0.8333, 0.5, 0.1643], ["Ga", 0.0, 0.8333, 0.1643], ["Ga", 1.0, 0.3333, 0.1643], ["N", 0.0, 0.5, 0.1777], ["N", 0.1667, 0.8333, 0.1777], ["N", 0.0, 0.0, 0.1777], ["N", 0.1667, 0.3333, 0.1777], ["N", 0.3333, 0.6667, 0.1777], ["N", 0.3333, 0.1667, 0.1777], ["N", 0.5, 0.5, 0.1777], ["N", 0.6667, 0.8333, 0.1777], ["N", 0.5, 0.0, 0.1777], ["N", 0.6667, 0.3333, 0.1777], ["N", 0.8333, 0.6667, 0.1777], ["N", 0.8333, 0.1667, 0.1777], ["Ga", 0.0, 0.5, 0.219], ["Ga", 0.1667, 0.8333, 0.219], ["Ga", 0.0, 0.0, 0.219], ["Ga", 0.1667, 0.3333, 0.219], ["Ga", 0.3333, 0.6667, 0.219], ["Ga", 0.3333, 0.1667, 0.219], ["Ga", 0.5, 0.5, 0.219], ["Ga", 0.6667, 0.8333, 0.219], ["Ga", 0.5, 0.0, 0.219], ["Ga", 0.6667, 0.3333, 0.219], ["Ga", 0.8333, 0.6667, 0.219], ["Ga", 0.8333, 0.1667, 0.219], ["N", 0.1667, 0.6667, 0.2325], ["N", 0.3333, 1.0, 0.2325], ["N", 0.1667, 0.1667, 0.2325], ["N", 0.3333, 0.5, 0.2325], ["N", 0.5, 0.8333, 0.2325], ["N", 0.5, 0.3333, 0.2325], ["N", 0.6667, 0.6667, 0.2325], ["N", 0.8333, 1.0, 0.2325], ["N", 0.6667, 0.1667, 0.2325], ["N", 0.8333, 0.5, 0.2325], ["N", 0.0, 0.8333, 0.2325], ["N", 1.0, 0.3333, 0.2325], ["H", 0.3333, 1.0, 0.254], ["H", 0.1667, 0.1667, 0.254], ["H", 0.3333, 0.5, 0.254], ["H", 0.5, 0.8333, 0.254], ["H", 0.6667, 0.6667, 0.254], ["H", 0.6667, 0.1667, 0.254], ["H", 0.8333, 0.5, 0.254], ["H", 0.0, 0.8333, 0.254], ["H", 1.0, 0.3333, 0.254], ["O", 0.198, 0.7551, 0.7469], ["O", 0.0969, 0.5438, 0.7124], ["P", 0.3744, 0.0367, 0.9515], ["Si", 0.3061, 0.5461, 0.8044], ["Si", 0.8152, 0.4705, 0.6433], ["O", 0.94, 0.0676, 0.6687], ["Si", 0.8671, 0.7217, 0.7055], ["O", 0.6242, 0.5604, 0.8119], ["N", 0.4434, 0.1732, 0.7702], ["O", 0.0796, 0.8429, 0.9184], ["O", 0.2499, 0.7337, 0.9097], ["N", 0.3913, 0.4529, 0.6316], ["P", 0.0547, 0.1392, 0.7458], ["Si", 0.9852, 0.7947, 0.6428], ["O", 0.8531, 0.8387, 0.7225], ["O", 0.7715, 0.1708, 0.8346], ["O", 0.3601, 0.1585, 0.9621], ["O", 0.9724, 0.6837, 0.8034], ["Si", 0.5281, 0.8463, 0.6782], ["O", 0.2288, 0.4544, 0.8319], ["Si", 0.6355, 0.2201, 0.8862], ["O", 0.6764, 0.984, 0.6712], ["O", 0.7676, 0.7592, 0.776], ["O", 0.6426, 0.7311, 0.8542], ["Si", 0.765, 0.6413, 0.9245], ["O", 0.0033, 0.9636, 0.9599], ["Si", 0.801, 0.0212, 0.6489], ["O", 0.1161, 0.7855, 0.6305], ["O", 0.3207, 0.8972, 0.7923], ["O", 0.7913, 0.6177, 0.9607], ["Si", 0.4777, 0.049, 0.6994], ["O", 0.0879, 0.2816, 0.7522], ["Si", 0.5123, 0.4051, 0.8938], ["Si", 0.846, 0.5015, 0.9496], ["N", 0.2559, 0.8811, 0.9609], ["O", 0.9471, 0.4679, 0.631], ["O", 0.8379, 0.6307, 0.6313], ["O", 0.4548, 0.6708, 0.8158], ["Si", 0.832, 0.8859, 0.7537], ["O", 0.6001, 0.926, 0.8322], ["O", 0.8459, 0.4165, 0.8128], ["Si", 0.3998, 0.0656, 0.7961], ["O", 0.4391, 0.6547, 0.917], ["O", 0.3164, 0.4405, 0.7829], ["O", 0.0821, 0.0815, 0.9111], ["O", 0.2204, 0.2344, 0.6676], ["Si", 0.4424, 0.223, 0.7381], ["Si", 0.3041, 0.7747, 0.772], ["O", 0.5462, 0.1025, 0.813], ["N", 0.5496, 0.076, 0.8675], ["O", 0.5736, 0.0366, 0.7242], ["O", 0.9527, 0.7825, 0.676], ["O", 0.3581, 0.0115, 0.9193], ["O", 0.5265, 0.047, 0.627], ["O", 0.7065, 0.5984, 0.7014], ["O", 0.4895, 0.7267, 0.6548], ["O", 0.5006, 0.3858, 0.6756], ["Si", 0.3311, 0.6608, 0.8948], ["O", 0.3287, 0.6511, 0.9643], ["O", 0.5428, 0.7933, 0.7093], ["O", 0.5402, 0.5478, 0.7562], ["O", 0.4143, 0.901, 0.6821], ["Si", 0.9883, 0.763, 0.8331], ["O", 0.4594, 0.5065, 0.962], ["O", 0.739, 0.8808, 0.6297], ["O", 0.7527, 0.3491, 0.8671], ["O", 0.8373, 0.6681, 0.8494], ["Si", 0.6983, 0.1897, 0.9474], ["Si", 0.221, 0.8433, 0.9243], ["O", 0.5942, 0.3377, 0.7227], ["O", 0.0844, 0.1073, 0.7153], ["O", 0.3749, 0.0938, 0.7144], ["Si", 0.5296, 0.1759, 0.6424], ["O", 0.7504, 0.5131, 0.7724], ["O", 0.3469, 0.3003, 0.7376], ["O", 0.6705, 0.3343, 0.6286], ["O", 0.8402, 0.8067, 0.9184], ["N", 0.3915, 0.1956, 0.6334], ["N", 0.7199, 0.3417, 0.9608], ["O", 0.3047, 0.5061, 0.7287], ["O", 0.0667, 0.3119, 0.6961], ["O", 0.9967, 0.5484, 0.9628], ["O", 0.2633, 0.6041, 0.6243], ["O", 0.2138, 0.5052, 0.8865], ["O", 0.5516, 0.2876, 0.9018], ["Si", 0.8428, 0.3384, 0.8413], ["O", 0.5268, 0.065, 0.9608], ["Si", 0.1388, 0.4021, 0.86], ["O", 0.7928, 0.1364, 0.9624], ["O", 0.4166, 0.7453, 0.8675], ["Si", 0.4617, 0.6479, 0.9504], ["Si", 0.3542, 0.576, 0.647], ["O", 0.8426, 0.1564, 0.6294], ["Si", 0.0562, 0.619, 0.7364], ["N", 0.1444, 0.8242, 0.8503], ["P", 0.1788, 0.9766, 0.8418], ["Si", 0.6704, 0.6064, 0.8439], ["Si", 0.1856, 0.4695, 0.7048], ["Si", 0.5743, 0.8978, 0.7361], ["O", 0.7719, 0.4441, 0.6758], ["O", 0.7051, 0.1862, 0.9142], ["O", 0.0297, 0.9353, 0.8284], ["O", 0.7239, 0.9443, 0.7498], ["Si", 0.3741, 0.3168, 0.6527], ["O", 0.5615, 0.171, 0.6753], ["O", 0.9534, 0.6672, 0.7234], ["O", 0.5651, 0.4691, 0.8628], ["O", 0.2711, 0.5231, 0.6758], ["O", 0.9805, 0.5178, 0.7633], ["O", 0.6065, 0.5442, 0.9145], ["Si", 0.6646, 0.5928, 0.7786], ["P", 0.6093, 0.068, 0.8384], ["Si", 0.3723, 0.4459, 0.751], ["O", 0.2182, 0.082, 0.8672], ["O", 0.61, 0.7818, 0.9609], ["Si", 0.6389, 0.4335, 0.6948], ["O", 0.2968, 0.0739, 0.8212], ["N", 0.9859, 0.0148, 0.7656], ["Si", 0.5258, 0.7659, 0.8429], ["O", 0.2372, 0.6288, 0.7897], ["O", 0.9945, 0.3961, 0.8542], ["O", 0.9926, 0.9296, 0.6286], ["O", 0.341, 0.3189, 0.8975], ["O", 0.846, 0.5526, 0.9175], ["Si", 0.8882, 0.5315, 0.788], ["Si", 0.0016, 0.9311, 0.9269], ["Si", 0.077, 0.1804, 0.685], ["O", 0.4556, 0.815, 0.7596], ["O", 0.1115, 0.2498, 0.8695], ["Si", 0.1912, 0.1857, 0.8867]]}, "definitions": "The barrier for holes is the channel's valence edge less the insulator's, and that for electrons is the insulator's conduction edge less the channel's. By our own rule, the glass's valence edge passes over one filled level for every 20 anions, which in oxides usually puts it 0.2 to 0.7 eV under the highest, and with nitrogen can put it further. Its conduction edge passes over up to as many empty levels that are spread over fewer than ten atoms.", "run_times": ["r²SCAN and HSE06 on the channel's crystal (4 atoms): 11 s on 16 vCPUs (Intel Xeon).", "melt, quench and vibrations of the glass with PET-MAD, 6 runs (118 atoms): 2,451 to 3,202 s each on 4 vCPUs (AMD EPYC).", "r²SCAN relaxation of the glass in the DFT code, 5 runs (118 atoms): 135 to 715 s each on 16 vCPUs (AMD EPYC, Intel Xeon).", "levels of the glass in the DFT code, once with HSE06 and twice with dielectric-dependent PBE0, 5 runs (118 atoms): 357 to 1,189 s each on 16 vCPUs (AMD EPYC, Intel Xeon).", "r²SCAN relaxation of the glass in the DFT code, with no result: 418 s on 16 vCPUs (Intel Xeon).", "melt and quench of the insulator on the channel with PET-MAD, 10 runs (298 atoms): 1,027 to 4,419 s each on 16 vCPUs (AMD EPYC, Intel Xeon).", "r²SCAN relaxation of the stack in the DFT code, 10 runs (388 atoms): 448 to 1,323 s each on 16 vCPUs (AMD EPYC, Intel Xeon)."]}